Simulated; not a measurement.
{"formula": "CoPd2Te4", "space_group": "C2/m", "property": "relaxed structure and formation energy", "method": {"name": "r²SCAN", "program": "dft", "known_error": "On magnetic metals in our tests, it missed measured formation enthalpies by 0.08 eV per atom and volumes by 2% on average. Its competing phases and elements may have used any of our builds. Put on one zero, their energies agreed within 0.13 meV per atom in nine of ten, but about one magnetic run in fifty ended in another state."}, "notes": ["A learned potential took the relaxation's first steps, and DFT finished it. No distortion of lower symmetry was looked for, except any that an order of spins or orbitals brings, so the crystal may be unstable against one.", "The values with spin–orbit coupling rest on a further run, with no atom moved and the spins started along c. All the others leave it out.", "The hull is built from a list of measured and predicted phases of these elements, in the same method. Most of those were relaxed by a learned potential and then loosely by DFT, which in a few left the potential's cell as it was.", "In our tests the cohesive energies of 22 transition metals missed by 0.4 eV per atom on average, and a compound carries its elements' errors in proportion.", "The states at the Fermi level are averaged over about 0.1 eV.", "A label such as Te1 counts that element's sites, in the structure's order.", "Our list of phases has no other structure of this formula, so none was compared.", "r²SCAN can give a metal moments that are too large, or that the real one lacks, and can choose the wrong order."], "structure": {"cell": {"a": 12.913, "b": 4.116, "c": 6.971, "beta": 121.99}, "sites": [["Co", "2a", 0, 0, 0], ["Pd", "4i", 0.2584, 0, 0.2741], ["Te", "4i", 0.1124, 0, 0.4463], ["Te", "4i", 0.3756, 0, 0.0346]], "relaxed_in": "r²SCAN", "before_relaxation": {"source": "a calculated one from the Alexandria database", "space_group": "C2/m", "cell": {"a": 12.859, "b": 4.063, "c": 6.963, "beta": 121.36}, "sites": [["Co", "2a", 0, 0, 0], ["Pd", "4i", 0.2636, 0, 0.2815], ["Te", "4i", 0.1059, 0, 0.4398], ["Te", "4i", 0.3757, 0, 0.0263]]}}, "values": {"formation_energy_eV_per_atom": -0.231, "energy_above_hull_meV_per_atom": 59, "cohesive_energy_eV_per_atom": 3.37, "band_gap_eV": 0.0, "states_at_fermi_level_per_eV_per_atom": 0.58, "unenhanced_sommerfeld_coefficient_mJ_per_K2_per_mol_of_atoms": 1.37, "density_g_per_cm3": 8.27, "volume_Å3_per_atom": 22.45, "magnetic_order": "antiferromagnetic", "kind_of_order_is_decided_in_this_method": true, "net_moment_μB_per_formula_unit": 0.0, "formation_energy_with_spin_orbit_eV_per_atom": -0.225, "band_gap_with_spin_orbit_eV": 0.0, "states_at_fermi_level_with_spin_orbit_per_eV_per_atom": 0.57, "dimensions_of_bonding": 3, "is_polar": false, "nearest_neighbours_Å": {"Co–Te": 2.65, "Pd–Te": 2.72}, "neighbours": {"Co": "6 Te (2 at 2.65 and 4 at 2.70 Å) and 2 Pd at 2.83 Å [CoTe₆ octahedron, angles 81 to 99°]", "Pd": "6 Te (3 at 2.72, 1 at 2.78 and 2 at 2.81 Å) and 1 Co at 2.83 Å [PdTe₆ octahedron, angles 81 to 99°]", "Te1": "1 Co at 2.65 Å and 3 Pd at 2.72 Å", "Te2": "2 Co at 2.70 Å and 3 Pd (1 at 2.78 and 2 at 2.81 Å)"}, "shortest_distances_of_other_pairs_Å": {"Pd–Pd": 3.86}, "lowest_mixture_of_other_formulas": [{"formula": "CoPd2Te6", "space_group": "P-31m", "share_of_atoms": 0.429, "formation_energy_eV_per_atom": -0.283, "structure_is_by_analogy": true}, {"formula": "Co2PdTe4", "space_group": "Fd-3m", "share_of_atoms": 0.333, "formation_energy_eV_per_atom": -0.221, "structure_is_from": "Alexandria"}, {"formula": "Pd3Te2", "space_group": "R32", "share_of_atoms": 0.238, "formation_energy_eV_per_atom": -0.398, "structure_is_from": "OQMD"}], "energy_above_that_mixture_meV_per_atom": 59}, "notes_on_the_results": {"notes": ["Through its 6 Te, Co shares faces with 2 Pd, edges with 2 Co, and corners with 12 Pd. Through its 6 Te, Pd shares a face with 1 Co, edges with 6 Pd, and corners with 6 Co.", "The formation energy is relative to ferromagnetic fcc Co (lower in r²SCAN than its usual form), fcc Pd (ferromagnetic in r²SCAN, unlike the real metal; the moments lower that metal by about 10 meV per Pd atom) and trigonal Te."]}, "run_times": {"relaxation_and_ground_state": ["The learned potential PET-OMat, first guess at the structure, which DFT may not use (7 atoms): 8 s on 4 vCPUs (AMD EPYC).", "r²SCAN single point, 2 runs (7 atoms): 16 s (288 k-points, light settings) and 19 s (72 k-points, spin-polarised) on 4 vCPUs.", "r²SCAN single point, 20 runs (spin-polarised): from 9 s (7 atoms, 288 k-points, light settings) to 74 s (28 atoms, 100 k-points, light settings) on 16 vCPUs (AMD EPYC), summing to 7.6 min.", "r²SCAN relaxation, 3 runs (spin-polarised): from 25 s (7 atoms, 288 k-points, 6 steps) to 83 s (14 atoms, 288 k-points, 7 steps) on 16 vCPUs (AMD EPYC), summing to 2.4 min.", "r²SCAN single point with band energies (14 atoms, 288 k-points, bands at 232 k-points, spin-polarised): 85 s on 16 vCPUs (AMD EPYC).", "r²SCAN single point with density of states (14 atoms, 100 k-points, 800-point k-mesh for the density of states, spin-polarised): 57 s on 16 vCPUs (AMD EPYC).", "r²SCAN+SOC single point with density of states (14 atoms, 100 k-points, 800-point k-mesh for the density of states): 3.0 min on 16 vCPUs (AMD EPYC).", "Together these used 4.1 vCPU-hours."]}}